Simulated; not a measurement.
{"formula": "RbNd2CuS4", "space_group": "Cmcm", "property": "phonon spectrum", "method": {"name": "harmonic phonons by finite displacements in r²SCAN", "program": "Our DFT code for the forces and phonopy 4.13 for the interpolation, with our own scripts for the force constants and sums", "known_error": "In our tests of r²SCAN on insulators without moments, the highest optical frequency at Γ, without any longitudinal shift, was typically 1.3% from the measured one (91 crystals) and the entropy at 298 K 1.2% (62), with nine in ten within about 6 and 4%, but one soft polar mode was 30% too low."}, "notes": ["The force constants are from frozen waves at 12 distinct wavevectors, on a superlattice that is at least 16 Å across.", "The LO–TO splitting is from Born charges and ε∞ found by perturbation theory in our DFT code with r²SCAN.", "The optical frequencies at Γ are without the shift of the longitudinal modes.", "The sums over the modes are given whether or not the crystal survives to each temperature, and leave out anharmonicity and thermal expansion.", "The sums also lack the part of the 4f electrons that are held in the core.", "An instability between the calculated wavevectors could be missed, as could a weak one to a uniform strain.", "The Debye temperature is that of a Debye spectrum with the same mean frequency, and can lie far from the usual one, which rests on the sound waves.", "The dispersion's lines are in the reciprocal axes of the conventional cell, and run from Γ up to the wave that doubles the primitive cell. A point with * is interpolated, which is least sure for the lowest branches, and can make a real mode imaginary. At ζ = 0 the longitudinal modes have their shift for that direction.", "Wavevectors q are in the reciprocal axes of the conventional cell. After ≡ comes the shortest equivalent one.", "Our tests of these vibrations against measurement had no crystal with a partly filled 4f shell in the core.", "The remaining notes are on the crystal's structure and ground state.", "Nd is calculated as trivalent, with its 4f electrons held in the core, so their moment and levels are left out. Its PAW file is pslibrary's, regenerated with an added f projector that was set by agreement with VASP.", "r²SCAN puts Cu's and Ag's filled d levels too high, so such a compound's gap is typically 0.6 to 1.1 eV too narrow, and can close."], "structure": {"cell": {"a": 4.088, "b": 14.112, "c": 14.05}, "sites": [["Rb", "4c", 0, 0.1054, 0.25], ["Nd", "8f", 0, 0.3653, 0.0612], ["Cu", "4c", 0, 0.8347, 0.25], ["S", "4a", 0, 0, 0], ["S", "4c", 0, 0.4234, 0.25], ["S", "8f", 0, 0.2606, 0.6135]], "relaxed_in": "r²SCAN", "starting_structure": "a measured one from the Crystallography Open Database"}, "values": {"has_imaginary_modes": false, "highest_frequency_cm-1": 328, "optical_frequencies_at_gamma_cm-1": [39, 47, 56, 68, 68, 71, 76, 77, 77, 82, 84, 85, 89, 95, 102, 109, 115, 118, 121, 122, 130, 134, 138, 177, 180, 200, 205, 208, 210, 220, 220, 223, 228, 230, 232, 236, 243, 250, 252, 263, 280, 295, 315, 316, 321], "highest_longitudinal_frequency_at_gamma_cm-1": 327, "frequencies_at_zone_boundary_cm-1": {"q = (0, 0, 1/2)": [26, 26, 28, 28, 52, 52, 66, 66, 71, 71, 77, 77, 82, 82, 83, 83, 104, 104, 112, 112, 117, 117, 131, 131, 136, 136, 179, 179, 203, 203, 210, 210, 220, 220, 229, 229, 233, 233, 242, 242, 257, 257, 288, 288, 311, 311, 322, 322], "q = (1, 0, 0) ≡ (0, 1, 0)": [39, 54, 55, 58, 61, 64, 64, 67, 67, 68, 69, 70, 78, 81, 81, 91, 94, 102, 110, 112, 113, 114, 124, 126, 131, 133, 182, 185, 196, 205, 211, 220, 223, 224, 225, 225, 231, 233, 241, 248, 250, 267, 280, 288, 295, 310, 318, 328], "q = (1, 0, 1/2) ≡ (0, 1, 1/2)": [43, 43, 57, 57, 60, 60, 65, 65, 69, 69, 72, 72, 80, 80, 95, 95, 99, 99, 104, 104, 114, 114, 120, 120, 136, 136, 183, 183, 200, 200, 217, 217, 223, 223, 226, 226, 231, 231, 247, 247, 257, 257, 288, 288, 299, 299, 325, 325], "q = (1/2, 1/2, 0)": [62, 63, 73, 74, 76, 80, 81, 84, 86, 88, 88, 91, 93, 95, 96, 101, 105, 106, 110, 113, 114, 121, 125, 129, 144, 148, 201, 208, 211, 218, 221, 226, 228, 228, 230, 234, 237, 239, 241, 248, 259, 260, 260, 271, 295, 298, 304, 312], "q = (1/2, 1/2, 1/2)": [62, 62, 74, 74, 77, 77, 81, 81, 87, 87, 92, 92, 94, 94, 101, 101, 105, 105, 109, 109, 117, 117, 128, 128, 146, 146, 201, 201, 220, 220, 224, 224, 224, 224, 230, 230, 239, 239, 244, 244, 254, 254, 281, 281, 285, 285, 311, 311]}, "dispersion_cm-1": {"(ζ, 0, 0)": {"ζ = 0": [0, 0, 0, 39, 47, 56, 68, 68, 72, 76, 77, 77, 82, 84, 85, 89, 95, 102, 109, 115, 118, 121, 122, 130, 134, 138, 180, 200, 205, 208, 210, 220, 220, 223, 226, 230, 232, 236, 243, 250, 252, 263, 280, 284, 295, 315, 316, 321], "ζ = 1/2": [62, 63, 74, 75, 78, 78, 82, 82, 83, 86, 91, 92, 92, 95, 97, 102, 105, 105, 109, 112, 114, 116, 125, 135, 144, 146, 202, 211, 211, 215, 221, 226, 227, 228, 231, 233, 238, 238, 241, 248, 258, 260, 260, 272, 295, 298, 304, 312], "ζ = 1": [39, 54, 55, 58, 61, 64, 64, 67, 67, 68, 69, 70, 78, 81, 81, 91, 94, 102, 110, 112, 113, 114, 124, 126, 131, 133, 182, 185, 196, 205, 211, 220, 223, 224, 225, 225, 231, 233, 241, 248, 250, 267, 280, 288, 295, 310, 318, 328]}, "(0, ζ, 0)": {"ζ = 0": [0, 0, 0, 39, 47, 56, 68, 68, 71, 76, 77, 77, 82, 84, 86, 89, 97, 102, 111, 115, 118, 121, 122, 133, 134, 138, 177, 180, 200, 205, 210, 220, 220, 223, 228, 230, 232, 236, 236, 250, 252, 263, 280, 293, 295, 316, 318, 321], "ζ = 1/2": [25, 33, 47, 48, 53, 58, 63, 64, 70, 72, 74, 76, 80, 81, 82, 89, 96, 104, 106, 114, 119, 122, 126, 130, 131, 132, 179, 182, 198, 205, 214, 215, 223, 224, 226, 229, 231, 232, 239, 249, 251, 265, 280, 291, 295, 312, 318, 326], "ζ = 1": [39, 54, 55, 58, 61, 64, 64, 67, 67, 68, 69, 70, 78, 81, 81, 91, 94, 102, 110, 112, 113, 114, 124, 126, 131, 133, 182, 185, 196, 205, 211, 220, 223, 224, 225, 225, 231, 233, 241, 248, 250, 267, 280, 288, 295, 310, 318, 328]}, "(0, 0, ζ)": {"ζ = 0": [0, 0, 0, 40, 47, 56, 68, 68, 71, 77, 77, 79, 82, 84, 85, 89, 95, 102, 109, 115, 118, 122, 130, 130, 134, 138, 177, 180, 200, 205, 208, 216, 220, 220, 223, 228, 230, 236, 243, 246, 250, 263, 280, 295, 306, 315, 316, 327], "ζ = 1/4*": [13, 15, 26, 36, 40, 61, 67, 70, 70, 76, 77, 77, 80, 82, 83, 85, 102, 103, 107, 116, 118, 119, 130, 131, 135, 138, 178, 179, 201, 205, 209, 213, 220, 220, 227, 228, 230, 236, 242, 244, 253, 261, 283, 292, 308, 313, 318, 325], "ζ = 1/2": [26, 26, 28, 28, 52, 52, 66, 66, 71, 71, 77, 77, 82, 82, 83, 83, 104, 104, 112, 112, 117, 117, 131, 131, 136, 136, 179, 179, 203, 203, 210, 210, 220, 220, 229, 229, 233, 233, 242, 242, 257, 257, 288, 288, 311, 311, 322, 322]}}, "density_of_states": {"bin_width_cm-1": 20, "percent_of_modes": [0, 1, 4, 14, 14, 13, 8, 1, 0, 1, 10, 12, 9, 2, 5, 4, 1]}, "mean_frequency_cm-1": 163, "mean_frequency_by_element_cm-1": {"Rb": 80, "Nd": 110, "Cu": 107, "S": 223}, "debye_temperature_of_the_mean_frequency_K": 312, "widest_gap_cm-1": 29, "branch_groups": [{"branches": 26, "range_cm-1": [0, 148], "kinetic_energy_percent": {"Nd": 41, "Rb": 23, "Cu": 21, "S": 15}}, {"branches": 22, "range_cm-1": [177, 328], "kinetic_energy_percent": {"S": 91}}], "zero_point_energy_meV_per_atom": 30.3, "vibrational_free_energy_meV_per_atom": {"50 K": 30, "100 K": 25, "200 K": 4, "298 K": -28, "600 K": -168, "1000 K": -413}, "vibrational_entropy_J_per_K_mol_atoms": {"50 K": 4.5, "100 K": 13.0, "200 K": 26.4, "298 K": 35.4, "600 K": 52.3, "1000 K": 64.9}, "isochoric_heat_capacity_J_per_K_mol_atoms": {"50 K": 8.4, "100 K": 16.1, "200 K": 21.8, "298 K": 23.4, "600 K": 24.6, "1000 K": 24.8}, "isochoric_specific_heat_at_298_K_J_per_g_K": 0.331, "mean_on_site_force_constant_N_per_m": {"Rb": 35, "Nd": 127, "Cu": 50, "S": 102}, "rms_displacement_along_one_axis_at_298_K_Å": {"Rb": 0.128, "Nd": 0.088, "Cu": 0.12, "S": 0.097}, "rms_displacement_along_one_axis_at_0_K_Å": {"Rb": 0.051, "Nd": 0.036, "Cu": 0.053, "S": 0.053}, "rms_displacement_by_axis_at_298_K_Å": {"Rb": {"a": 0.117, "b": 0.115, "c": 0.149}, "Nd": {"a": 0.083, "b": 0.091, "c": 0.09}, "Cu": {"a": 0.134, "b": 0.12, "c": 0.105}, "S": {"a": 0.09, "b": 0.097, "c": 0.103}}}, "ground_state": {"method": "r²SCAN", "program": "our DFT code", "energy_above_hull_meV_per_atom": 0, "magnetic_order_without_4f_moments": "none"}, "notes_on_the_results": {"notes": ["The zone's boundary is listed only where a wave doubles the cell. The softest mode there has 55% of its kinetic energy on Nd, 22% on S and 13% on Rb, and moves the atoms mostly along b."]}, "run_times": {"this_property": ["Our DFT code, r²SCAN single point (16 atoms, 96 k-points): 76 s on 4 vCPUs (Intel Xeon).", "Our DFT code, r²SCAN single point, 147 runs: from 20 s (16 atoms, 96 k-points) to 5.9 min (64 atoms, 24 k-points) on 16 vCPUs, summing to 5.4 h.", "Our DFT code, r²SCAN DFPT permittivity and Born charges with their ground state (16 atoms, 80 k-points, 320-point k-mesh for the field's response in a reduced basis): 5.7 min on 16 vCPUs (AMD EPYC).", "phonopy, phonon spectrum and thermal properties from given force constants (16 atoms): 9 s on 4 vCPUs (Intel Xeon).", "phonopy, phonon density of states from given force constants (16 atoms): 4 s on 4 vCPUs (Intel Xeon).", "phonopy, phonon dispersion from given force constants (16 atoms): 2 s on 4 vCPUs (Intel Xeon).", "Together these used 88 vCPU-hours."]}}